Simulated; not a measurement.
{"formula": "CaC2O2N2", "space_group": "R3c", "property": "Seebeck coefficient against doping and temperature", "of": {"carriers": "holes"}, "method": {"name": "Boltzmann equation at a constant relaxation time, on HSE06's bands with spin–orbit coupling, as our own script fitted them to its levels and r²SCAN's", "program": "The DFT code and BoltzTraP2 26.3.1", "known_error": "In our only tests with gaps over 1 eV in r²SCAN, on three oxides and TiCoSb, whose gaps reach 2.2 eV, it fell short of all 14 measured coefficients, typically by a third."}, "notes": ["BoltzTraP2 interpolated the bands from 58 k-points that symmetry leaves distinct, and misses further points near the edges by about 1 meV.", "Each mass is that of one parabolic band with as many holes and the same conductivity or Seebeck coefficient.", "While one sign of carrier conducts, the coefficient depends on how the relaxation time changes with energy, and not on its length. The second set of values has scattering in proportion to the density of states, which in doped crystals missed measurements by more, nearly always falling short, and sometimes had the wrong sign.", "Doping only moves the Fermi level in the static crystal's bands, which is crude at 10²¹ per cm³. Phonon drag and polarons are left out, and whether the crystal can be so doped or so heated isn't calculated.", "The remaining notes are on the crystal's structure and ground state.", "The gap in r²SCAN is typically 20 to 30% too narrow, by our tests."], "caution": "Some of these results are doubtful; see the notes after them.", "values": {"net_doping_per_cm3": [1e+18, 1e+19, 1e+20, 1e+21], "seebeck_coefficient_microvolt_per_K": {"300 K": [766, 567, 369, 170], "600 K": [790, 591, 392, 187], "900 K": [806, 607, 408, 205]}, "seebeck_coefficient_with_scattering_by_density_of_states_microvolt_per_K": {"300 K": [736, 538, 342, 163], "600 K": [789, 590, 392, 191], "900 K": [819, 620, 422, 222]}, "seebeck_coefficient_by_axis_microvolt_per_K": {"a": {"300 K": [710, 511, 313, 114], "600 K": [753, 554, 355, 152], "900 K": [779, 581, 382, 181]}, "c": {"300 K": [771, 572, 374, 175], "600 K": [792, 594, 395, 189], "900 K": [807, 609, 410, 207]}}, "conductivity_over_relaxation_time_1e18_per_ohm_m_s": {"300 K": [0.0088, 0.088, 0.87, 8.4], "600 K": [0.0068, 0.068, 0.68, 6.4], "900 K": [0.0054, 0.054, 0.54, 5.0]}, "conductivity_over_relaxation_time_by_axis_1e18_per_ohm_m_s": {"a": {"300 K": [0.0012, 0.012, 0.11, 0.87], "600 K": [0.00062, 0.0062, 0.06, 0.51], "900 K": [0.00042, 0.0042, 0.041, 0.36]}, "c": {"300 K": [0.024, 0.24, 2.4, 24], "600 K": [0.019, 0.19, 1.9, 18], "900 K": [0.015, 0.15, 1.5, 14]}}, "fermi_level_below_the_valence_band_top_eV": {"300 K": [-0.17, -0.11, -0.05, 0.02], "600 K": [-0.39, -0.27, -0.15, -0.02], "900 K": [-0.62, -0.44, -0.26, -0.07]}, "conductivity_mass_in_electron_masses": {"300 K": [3.2, 3.2, 3.2, 3.3], "600 K": [4.1, 4.1, 4.2, 4.4], "900 K": [5.2, 5.2, 5.2, 5.6]}, "seebeck_mass_in_electron_masses": {"300 K": [8.2, 8.2, 8.2, 7.4], "600 K": [5.0, 5.0, 4.9, 4.3], "900 K": [3.7, 3.7, 3.7, 3.4]}, "highest_power_factor_over_relaxation_time_1e10_W_per_m_K2_s": {"300 K": 25, "600 K": 22, "900 K": 21}, "doping_at_that_power_factor_per_cm3": {"300 K": 9e+20, "600 K": 9e+20, "900 K": 1e+21}, "seebeck_coefficient_at_that_power_factor_microvolt_per_K": {"300 K": 181, "600 K": 198, "900 K": 205}, "gap_of_these_bands_eV": 5.22}, "structure": {"cell": {"a": 11.503, "c": 12.074}, "sites": [["Ca", "18b", 0.0063, 0.3585, 0], ["C", "18b", 0.122, 0.0158, 0.1428], ["C", "18b", 0.1307, 0.0441, 0.883], ["O", "18b", 0.1261, 0.4242, 0.8152], ["O", "18b", 0.1663, 0.4086, 0.5448], ["N", "18b", 0.0165, 0.1263, 0.6417], ["N", "18b", 0.0461, 0.1353, 0.3842]], "relaxed_in": "r²SCAN", "starting_structure": "a calculated one from the Materials Project"}, "ground_state": {"method": "r²SCAN", "program": "dft", "energy_above_hull_meV_per_atom": 6, "magnetic_order": "none"}, "notes_on_the_results": {"notes": ["The bands are r²SCAN's, corrected by a fit to HSE06's own levels at 36 k-points. Near the edges the fit misses a point that is left out of it by about 1 meV, on average.", "The bands have a gap of 5.22 eV, against a gap of 4.31 eV in r²SCAN with spin–orbit coupling.", "Within 0.3 eV of their top, the valence bands have maxima at Γ (one valley, shared by 2 bands) and at the zone-boundary point k = (0, 1, 0.5) (one valley, 0.28 eV lower). Here k is in the reciprocal axes of the conventional cell. Valleys with a barrier of under 15 meV between them count as one.", "The values without an axis are for grains of all orientations side by side. It can conduct under 5% as well in the plane of a and b as it does at best, so the coefficient there is of little use.", "The highest power factor is sought among the dopings of 10¹⁷ to 10²¹ per cm³ that give the coefficient the carriers' own sign, and leave the Fermi level within 0.5 eV of the gap. At 900 K it is still rising at one of those limits."]}, "run_times": {"this_property": ["r²SCAN+SOC single point with band energies, 3 runs (42 atoms, 3×3×3 k-mesh): from 23 s (bands at 6 k-points) to 3.3 min (bands at 62 k-points) on 16 vCPUs (Intel Xeon), summing to 5.5 min.", "Gaussian-process model of a hybrid's correction to the bands, 3 runs: 2 s each on 4 vCPUs (AMD EPYC), summing to 6 s.", "HSE06+SOC single point with band energies, 5 runs (42 atoms, 3×3×3 k-mesh, bands at 6 k-points, light settings): 9.9 to 32 min each on 16 vCPUs, summing to 1.9 h.", "BoltzTraP2, band interpolation and Boltzmann transport (42 atoms, 40 bands, 58 irreducible k-points): 6 s on 4 vCPUs (AMD EPYC).", "BoltzTraP2, band interpolation and search for valleys (42 atoms, 40 bands, 58 irreducible k-points): 3 s on 4 vCPUs (AMD EPYC).", "Together these used 32 vCPU-hours."]}}